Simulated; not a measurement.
{"formula": "Ba2MgZn4Sn3", "space_group": "P-4m2", "property": "orbital make-up of the electronic states", "method": {"name": "r²SCAN, with Löwdin's projections of the states", "program": "our DFT code", "known_error": "In our tests on 61 crystals, our DFT code and VASP agreed within 0.05 eV on a centre and 1 point on a share nine times in ten, but another choice of orbitals often changes a share by 10 to 60% of itself, and typically moves a centre by 0.1 eV, or by 0.3 for an early metal's d and 0.7 for a metal's p."}, "notes": ["Our DFT code projects the states on free atoms' orbitals, made orthogonal by Löwdin's method, and our own script averages over energy, so counts and shares are approximate.", "A shell's centre is the mean energy of the middle 80% of its filled states, over all its element's atoms, and its marks are the means around their 10% and 90% points. Its count includes its share of the bonds, so a formally empty shell has one too.", "In our tests against measurement (in arXiv:1505.05245 and arXiv:2007.11150), r²SCAN put the d states of Zn and Cd 1.6 to 3.2 eV too high.", "Energies are from the Fermi level, and states are counted down to −17 eV. A shell may have gaps between its marks, so its centre is a mean and needn't be a level. Weight in a distant band can pull a mark far out, and the centre too.", "Densities of states are of both spins, and are converged to about 5%, except beside narrow peaks and in dips. Those at the Fermi level are averaged over about 0.1 eV, so beside a steep edge they take in its tail.", "The rest of the states lies in shells that aren't named, such as most elements' outer s, or in no orbital, as between the atoms. Most metals' empty p shells aren't projected on, so their neighbours' counts and shares take in part of that weight.", "The empty d shell of Ba is projected on for the shares, and not for the counts.", "The d shell of Ba is wide enough to take in part of the neighbours' states, so its weight at the Fermi level can be too high.", "These states are calculated without spin–orbit coupling, which would split Ba 5p and Sn 5p."], "values": {"filled_shells": {"Ba 5p": {"electrons_per_atom": 6.0, "centre_eV": -13.73, "lower_mark_eV": -13.9, "upper_mark_eV": -13.3}, "Zn 3d": {"electrons_per_atom": 10.0, "centre_eV": -7.51, "lower_mark_eV": -7.8, "upper_mark_eV": -7.3}, "Sn 5s": {"electrons_per_atom": 1.7, "centre_eV": -7.47, "lower_mark_eV": -9.0, "upper_mark_eV": -3.5}, "Sn 5p": {"electrons_per_atom": 4.0, "centre_eV": -2.42, "lower_mark_eV": -5.6, "upper_mark_eV": -0.7}}, "states_at_the_fermi_level_per_eV_per_atom": 0.33, "mean_states_per_eV_per_atom_in_ranges_from_the_fermi_level": {"−1.5 to 0 eV": 0.43, "−0.3 to 0 eV": 0.33, "0 to 0.3 eV": 0.27, "0 to 1.5 eV": 0.31}, "shares_at_the_fermi_level_percent": {"Sn 5p": 32, "Ba 5d": 29, "Sn 5s": 2, "Zn 3d": 1, "the rest": 36}, "states_at_the_fermi_level_per_eV_per_atom_of_its_element": {"Ba 5d": 0.48, "Zn 3d": 0.008, "Sn 5s": 0.023, "Sn 5p": 0.35}}, "structure": {"cell": {"a": 4.66, "c": 11.625}, "sites": [["Ba", "2g", 0, 0.5, 0.2616], ["Mg", "1a", 0, 0, 0], ["Zn", "1c", 0.5, 0.5, 0.5], ["Zn", "1d", 0, 0, 0.5], ["Zn", "2g", 0, 0.5, 0.8633], ["Sn", "1b", 0.5, 0.5, 0], ["Sn", "2g", 0, 0.5, 0.6289]], "relaxed_in": "r²SCAN", "starting_structure": "a calculated one from the Alexandria database"}, "ground_state": {"method": "r²SCAN", "program": "our DFT code", "energy_above_hull_meV_per_atom": 53, "magnetic_order": "none"}, "notes_on_the_results": {"notes": ["Within 1.5 eV of the Fermi level the density of states, per eV and atom and averaged over about 0.1 eV, is highest (0.61) at the lower end of that range. Within 1.5 eV of the Fermi level it is lowest (0.18) at +0.40 eV."]}, "run_times": {"this_property": ["Our DFT code, r²SCAN single point with density of states, 2 runs (10 atoms, 192 k-points, 1,176-point k-mesh for the density of states): 34 to 40 s each on 16 vCPUs (AMD EPYC).", "Of these, the runs added for the analysis of the shells (methods run: r²SCAN) used 9.1 vCPU-minutes.", "Of these, the runs added for the analysis of the Fermi level (methods run: r²SCAN) used 11 vCPU-minutes.", "A calculation may also rest on runs that weren't added for it."]}}